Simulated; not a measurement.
{"formula": "Rb2UTaO6", "space_group": "Fm-3m", "property": "electric field gradients and quadrupole couplings", "method": {"name": "r²SCAN+U (U = 1 eV on uranium)", "program": "dft", "known_error": "In our tests on 74 crystals, none a known magnet or with a U, 83 quadrupole couplings lay typically 10% from the measured ones, but small ones can be far off, and in four salts with nearly degenerate d orbitals Fe's Mössbauer splittings were mostly 1.6 to 3 times too large."}, "notes": ["The gradients are for atoms at rest. Vzz is the tensor's principal value of largest size. A coupling is the size of eQVzz/h, for the isotope's tabulated quadrupole moment Q (Stone, IAEA, INDC(NDS)-0833, 2021).", "Spin–orbit coupling is left out, which can move the gradients at and beside U and Ta. In our tests it moved some heavy elements' by next to nothing, and Bi's in Bi₂Se₃ by over half.", "The gradients are those of the magnetic state, whose order, uneven filling of the orbitals or slight distortion can give a site a gradient or an asymmetry that the structure's symmetry forbids. Where it makes a site's atoms differ, the largest is given. An NQR line leaves out the hyperfine field of that order, which would split it.", "The remaining notes are on the crystal's structure and ground state.", "The ground state's moments on uranium are the spins alone, without the orbital moments that spin–orbit coupling brings. The real moments on uranium, and their order, may be quite different, or they may vanish.", "In our tests on UO₂, CeO₂ and CeF₃, the gap in r²SCAN+U was about 1 to 3 eV too narrow (against the measured gaps in Chen and Kaltsoyannis, J. Phys. Chem. C 126, 11426, 2022; Lukens et al., Chemical Science, 2023; and Itoh et al., Journal of Luminescence, 2009).", "With spin–orbit coupling a gap in r²SCAN+U is usually too narrow, so it needn't be nearer the real one than the gap without.", "r²SCAN+U can choose the wrong magnetic order, or give one to a crystal that really has none."], "caution": "The crystal's structure or ground state is in some doubt; see the notes after the results.", "values": {"sites": {"Rb": {"Vzz_1e21_V_per_m2": 0.0}, "U": {"Vzz_1e21_V_per_m2": 0.0}, "Ta": {"Vzz_1e21_V_per_m2": 0.0}, "O": {"Vzz_1e21_V_per_m2": 2.29, "asymmetry": 0.0, "Vzz_axis": "along ⟨100⟩ (along its bonds to Ta and U)", "isotope": "17O", "quadrupole_coupling_size_MHz": 1.42, "highest_NQR_line_MHz": 0.426}}}, "structure": {"cell": {"a": 8.371}, "sites": [["Rb", "8c", 0.25, 0.25, 0.25], ["U", "4a", 0, 0, 0], ["Ta", "4b", 0.5, 0.5, 0.5], ["O", "24e", 0.2601, 0, 0]], "relaxed_in": "r²SCAN+U (U = 1 eV on uranium)", "starting_structure": "a calculated one from the Alexandria database"}, "ground_state": {"method": "r²SCAN+U", "program": "dft", "energy_above_hull_meV_per_atom": 12, "magnetic_order": "antiferromagnetic"}, "notes_on_the_results": {"notes": ["Among the atoms of O, Vzz lies along 3 different directions.", "By Löwdin's projections, O's p orbital along the axis of Vzz holds 1.58 electrons, and the two across it 1.68 each on average. These counts move charge from anions to cations, so they compare only between sites with like neighbours, and to about 0.03 electron. In our tests an imbalance of under 0.2 electron followed the gradient poorly.", "The remaining notes are on the crystal's structure and ground state.", "The electrons with a U may settle in several states, and this is the lowest that a search found in this cell."]}, "run_times": {"this_property": ["r²SCAN+U single point with electric field gradients (20 atoms, 256 k-points, spin-polarised): 31 s on 16 vCPUs (Intel Xeon).", "r²SCAN+U single point (20 atoms, 256 k-points, spin-polarised): 35 s on 16 vCPUs (Intel Xeon).", "Together these used 18 vCPU-minutes."]}}